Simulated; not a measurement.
{"formula": "Tl3U2PuSe6", "space_group": "C2/m", "property": "refractive index and optical absorption", "method": {"name": "r²SCAN+rVV10 by independent particles, moved to HSE06's gap, without excitons, local fields, phonons or spin–orbit coupling", "program": "dft"}, "notes": ["Coordinates of k are in the reciprocal axes of the conventional cell.", "The remaining notes are on the crystal's structure and ground state.", "A partly filled 5f shell has several states in r²SCAN, and a calculation can end in one that is up to 0.1 eV per atom above the lowest, with another gap and another ranking of the magnetic orders.", "The ground state's moments on uranium and plutonium are the spins alone, without the orbital moments that spin–orbit coupling brings. The real moments on uranium and plutonium, and their order, may be quite different, or they may vanish.", "r²SCAN puts the filled 5f levels of uranium and plutonium too high and the empty ones too low, so the real gap may be much wider than r²SCAN's.", "r²SCAN+rVV10 can choose the wrong magnetic order, or give one to a crystal that really has none."], "caution": "Some of these results are doubtful; see the notes after them.", "structure": {"cell": {"a": 7.325, "b": 12.675, "c": 8.107, "beta": 107.61}, "sites": [["Tl", "2a", 0, 0, 0], ["Tl", "4g", 0, 0.3335, 0], ["U", "4h", 0, 0.1666, 0.5], ["Pu", "2d", 0, 0.5, 0.5], ["Se", "4i", 0.2348, 0, 0.7107], ["Se", "8j", 0.2372, 0.3326, 0.7116]], "relaxed_in": "r²SCAN+rVV10", "starting_structure": "a calculated one from the Alexandria database"}, "values": {"refractive_index_at_589_nm": null, "onset_of_direct_absorption_at_1_per_μm_eV": null}, "ground_state": {"method": "r²SCAN+rVV10", "program": "dft", "energy_above_hull_meV_per_atom": 3, "magnetic_order": "ferromagnetic", "kind_of_order_is_decided_in_this_method": false}, "notes_on_the_results": {"notes": ["The unshifted direct gap is under 0.15 eV. The dipoles grow as one over that gap, and a shift doesn't shrink them, so the absorption near the edge can be far too high. So none of the figures in these notes is given as a value.", "Optical spectrum by independent particles, in the DFT code with r²SCAN+rVV10, without excitons, local fields, phonons or spin–orbit coupling. Every transition is moved up by 0.89 eV, which makes the least direct gap 1.04 eV, as in HSE06. The band gap in HSE06 is 0.94 eV, and without phonons nothing is absorbed between the two.", "The transition across r²SCAN+rVV10's least direct gap, at the zone-boundary point k = (0.5, 0.5, 0), is forbidden or nearly so: its Kane energy 2|p|²/m is under 0.01 eV. The first one at that point whose mean Kane energy is 1 eV or more lies 2.84 eV higher. But absorption is strong just above that gap, from transitions at other k-points, so this one doesn't describe the edge, which is given no Kane energy.", "Averaged over polarisations, absorption reaches 1 per μm (10⁴ cm⁻¹) at 1.04 eV, which is 0.09 eV above the band gap of 0.94 eV, and 10 per μm at 1.09 eV. At 589 nm (2.10 eV) it is 11 per μm.", "The polarisations' onsets lie close together: their spread, from where one reaches 1 per μm to where all do, is 0.07 eV.", "Up to 8 eV, the mean ε₂, smoothed by 0.1 eV, has peaks of 16 at 1.3 eV, 2.5 at 2.8 eV and 14 at 5.3 eV.", "With the ions held, the mean permittivity is 11.53 in the static limit, for a long-wave index of 3.39 and a birefringence of 1.106. At 589 nm the mean refractive index is 2.29 (1.65 along b, 2.22 at 4° from a and 2.97 nearly perpendicular to the ab plane), with a birefringence of 1.315. That photon's energy lies above the direct gap, so the index there is the real part of a complex one, and can change fast with the wavelength. The mean index rises by 0.4432 from 656 to 486 nm, for an Abbe number of 2.9, which doesn't count, since the crystal absorbs at or near those wavelengths.", "Sunlight (AM1.5G) offers 51.2 mA/cm² above the band gap of 0.94 eV, of which a film 500 nm thick on a mirror, with no reflection at its front, absorbs 46.1 by direct transitions. With only the radiative loss of a perfect absorber with that gap, the film's efficiency would be 27.8%.", "The shift exceeds the gap that it corrects, so the strength of the absorption near the edge is uncertain. In a magnet one shift for all transitions is crude, and those within an ion's own shell, which colour many such crystals, are missing. With Tl, uranium and Pu, spin–orbit coupling could lower the edge by anything from almost nothing to about 1.2 eV, and no value from this spectrum is corrected for that. If p, d or f levels of Tl, uranium and Pu form a band edge, spin–orbit coupling mixes them, which can brighten a weak or forbidden transition, though not one that parity forbids. r²SCAN+rVV10 misplaces the f levels of uranium and Pu, so the transitions from or to them are unreliable.", "The remaining notes are on the crystal's structure and ground state.", "The magnetic order is undecided, since the states that were compared may fill their orbitals differently."], "on_the_method": {"known_error": "Our tests don't cover a spectrum that fails its checks."}}, "run_times": {"this_property": ["HSE06 single point with band energies, with its SCF unconverged, 2 runs (12 atoms, 3×3×3 k-mesh, bands at 10 k-points, spin-polarised): 1.9 to 3.7 min each on 16 vCPUs (Intel Xeon).", "PBEsol+U single point, 2 runs (12 atoms, 8 k-points, spin-polarised): 38 s to 1.8 min each on 4 vCPUs (Intel Xeon).", "PBEsol+U search for the lowest filling of the orbitals (12 atoms, 8 k-points, spin-polarised, light settings): 2.5 min on 4 vCPUs (Intel Xeon).", "HSE06 single point with band energies (12 atoms, 3×3×3 k-mesh, bands at 10 k-points, spin-polarised): 13 min on 16 vCPUs (Intel Xeon).", "r²SCAN+rVV10 single point with independent-particle optics, with its SCF unconverged, 2 runs (12 atoms, 294 k-points, spin-polarised): 7.5 min (1 k-point for the optics, 52 empty bands) and 18 min (100 empty bands) on 16 vCPUs (Intel Xeon).", "r²SCAN+rVV10 single point with independent-particle optics, 2 runs (12 atoms, 294 k-points, spin-polarised): 9.0 min (1 k-point for the optics, 52 empty bands) and 23 min (100 empty bands, k·p interpolation between the k-points) on 32 vCPUs (Intel Xeon).", "Together these used 29 vCPU-hours."]}}